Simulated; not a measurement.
{"formula": "P3N5", "space_group": "C2/c", "property": "pair of antisites", "of": {"defect": "N and P on each other's sites", "ends_as": "another defect, in which an exchanged atom lies far from the site that it was given", "charge": 0}, "method": {"name": "r²SCAN supercell, relaxed in a fixed cell", "program": "dft", "known_error": "It wasn't checked against measurement; in our tests larger cells changed it by up to 0.52 eV, and may change it by more where the two atoms aren't neighbours or leave their sites."}, "notes": ["Two nearby atoms of unlike elements, from among N and P, were exchanged in a supercell of 96 atoms that repeats every 11.0 Å, and all atoms were relaxed in the fixed cell.", "Only the neutral defect was calculated, though in a crystal with a gap a charged one may cost less.", "An element's sites are numbered in the order in which the structure lists them.", "The remaining notes are on the crystal's structure and ground state.", "A measured crystal that otherwise matches it is reported with a distortion to a lower symmetry, which the calculated one lacks.", "The gap in r²SCAN is typically 20 to 30% too narrow, by our tests."], "structure": {"cell": {"a": 8.132, "b": 5.863, "c": 9.182, "beta": 115.73}, "sites": [["P", "4e", 0, 0.4825, 0.25], ["P", "8f", 0.134, 0.204, 0.0551], ["N", "4a", 0, 0, 0], ["N", "8f", 0.1315, 0.3612, 0.1914], ["N", "8f", 0.1448, 0.3554, 0.9001]], "relaxed_in": "r²SCAN", "starting_structure": "a calculated one from the Materials Project"}, "values": {"energy_to_exchange_two_nearby_atoms_eV": 7.48}, "ground_state": {"method": "r²SCAN", "program": "dft", "energy_above_hull_meV_per_atom": 0, "magnetic_order": "none"}, "notes_on_the_results": {"notes": ["The cheapest pair that stays exchanged is N1–P2 (1.55 Å), whose exchange takes 7.48 eV.", "The exchanged P ends 1.0 Å from the site that it was given, so the energy is that of what the swap turns into, and not of a plain pair of antisites. The distances that shorten by 0.4 Å or more, to under 3.6 Å, are 1 N–P from 2.74 to 2.32 Å, 1 P–P from 3.67 to 3.14 Å, 1 P–P from 3.80 to 3.18 Å, 1 N–P from 3.12 to 2.68 Å, 1 N–P from 3.93 to 3.08 Å, 1 N–P from 4.16 to 3.39 Å and 7 more, which may include new bonds. In all, 1 N and 1 P move by 0.6 to 1.0 Å.", "The crystal's gap in r²SCAN is 4.15 eV, and the swap leaves 2.0 empty states in it, about 1.4 eV above the valence band.", "A learned potential (PET-OMat) gave DFT its first guesses. It also pushed the atoms around this pair to look for other minima, and the lowest that it reached in that way went back in DFT. Also relaxed: N3–P2 (1.70 Å), 0.12 eV higher; N3–P2 (1.71 Å), 0.44 eV higher; N2–P1 (1.56 Å), 1.88 eV higher; N2–P2 (3.04 Å), 2.65 eV higher; N2–P1 (3.58 Å), 2.93 eV higher; N2–P2 (3.47 Å), 3.19 eV higher; N2–P1 (3.83 Å) from its first guess, 3.28 eV higher; N2–P1 (3.83 Å) from a pushed guess, 3.43 eV higher. N2–P2 (1.56 Å) doesn't count, since on relaxing one of the two atoms goes back to its own site. But the exchange of N2–P2 (1.56 Å) then leaves another defect, with an atom of N 1.0 Å from the nearest N site. That takes only about 5.3 eV, on the relaxation's k-points and with no further check, so the crystal may disorder more easily than its swap suggests. Further pairs were relaxed only with that potential, which puts N3–P1 (1.67 Å), N1–P1 (3.80 Å), N1–P1 (3.70 Å) and N1–P1 (3.64 Å) higher, though it can misrank them. The relaxation kept any symmetry that the pair has, which may be all that stops its atoms from going back."]}, "run_times": {"this_property": ["The learned potential PET-OMat, relaxations of a supercell with an antisite pair, 2 runs (96 atoms): 4.3 min (4 defect positions) and 5.0 min (9 defect positions) on 16 vCPUs (AMD EPYC).", "r²SCAN relaxation in a fixed cell, 13 runs (96 atoms, 8 k-points): from 35 s (8 steps) to 2.1 min (27 steps) on 16 vCPUs (AMD EPYC), summing to 12 min.", "r²SCAN single point, 26 runs (96 atoms): from 31 s to 48 s (both of those: 8 k-points, spin-polarised) on 16 vCPUs (AMD EPYC), summing to 16 min.", "r²SCAN single point, 2 runs (16 atoms): 7 s (108 k-points) and 11 s (48 k-points) on 4 vCPUs (AMD EPYC).", "Together these used 10 vCPU-hours.", "Its runs, timed or not, include those on the perfect crystal."]}}